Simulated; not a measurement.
{"formula": "SrMnHfN3", "space_group": "P2_1/m", "property": "magnetocrystalline anisotropy and orbital moments", "method": {"name": "r²SCAN with spin–orbit coupling, in the projected form, by second variation", "program": "dft", "known_error": "Our tests hardly cover such a crystal, and so don't give its error. r²SCAN has no unique form for spins that can tilt. On 60 random magnets with small cells, in the DFT code but with older PAW data and coarser k-meshes, the spin–orbit part in its multicollinear form, which we trust less, differed from the projected form's by a median of 21%, and had the other sign for 6. In the projected form, second variation came within 10% of self-consistent runs for 56 of the 58 of those that had both."}, "notes": ["In the calculated order, spins are opposed in all of the Mn–Mn pairs at 2.48 Å and in none at 3.44 Å. The real crystal's pattern can be another.", "With so heavy an element, second variation can be a third off a self-consistent result.", "The anisotropy is for 0 K, and includes the dipolar energy. We haven't tested the orbital moments against measurements.", "An element's sites are numbered as they come in the structure.", "The remaining notes are on the crystal's structure and ground state.", "r²SCAN can choose the wrong magnetic order, or give one to a crystal that really has none."], "caution": "Some of these results are doubtful; see the notes after them.", "structure": {"cell": {"a": 7.016, "b": 3.436, "c": 7.839, "beta": 104.54}, "sites": [["Sr", "2e", 0.1871, 0.25, 0.1952], ["Mn", "2e", 0.0852, 0.25, 0.6059], ["Hf", "2e", 0.6551, 0.25, 0.1387], ["N", "2e", 0.1303, 0.25, 0.8553], ["N", "2e", 0.5534, 0.25, 0.8633], ["N", "2e", 0.8314, 0.25, 0.435]], "relaxed_in": "r²SCAN", "starting_structure": "a calculated one from the Alexandria database"}, "values": {"anisotropy_constant_MJ_per_m3": 0.42, "anisotropy_energy_meV_per_magnetic_atom": 0.24, "easy_axis": "[1 0 −0.30]", "hard_axis": "b", "direction_is_clear_of_the_known_error": null, "orbital_moments_μB": {"spins along [1 0 −0.30]": {"Mn": -0.01}, "spins along [0.60 0 1]": {"Mn": -0.001}}}, "ground_state": {"method": "r²SCAN", "program": "dft", "energy_above_hull_meV_per_atom": 100, "magnetic_order": "antiferromagnetic"}, "notes_on_the_results": {"notes": ["These values may be far off, even in sign, since it is an insulator whose Mn has 4 of one spin's d orbitals, and none of the other's, over 80% full.", "Spin–orbit coupling is added to the collinear state by second variation. In r²SCAN the spin moments within atomic spheres are Mn ±2.55, N1 ±0.03 μB. Without spin–orbit coupling, and on a rough k-mesh, the gap is about 0.2 eV.", "The easiest direction comes out as [1 0 −0.30]. Spins along [0.60 0 1] cost 0.239 meV per magnetic atom more, and along b, the hardest, 0.379. The barrier between the first two is K = 0.42 MJ/m³. In our tests on insulators semilocal functionals have missed by as much as this K, so which direction is easiest is in some doubt.", "In meV per magnetic atom, the energy along [0.60 0 1] less that along [1 0 −0.30] is made of +0.195 from spin–orbit coupling in second variation and +0.045 from the dipolar fields between the atoms (without a sample's shape). Half the change in each element's spin–orbit energy is Sr −0.001, Mn +0.315, Hf −0.126, N +0.007. That splits what two elements cause together equally between them, and would add up to the first part if second order were exact.", "Orbital moments are means over a site's atoms, projected on orthogonalised (Löwdin) atomic orbitals, in second variation, and positive where parallel to the atom's spin.", "The dipolar part is summed over the spin density of the run without spin–orbit coupling. It leaves out each atom's field on itself, taking an atom to be all the points that lie nearest to it. With touching spheres as the atoms, it would be +0.063 meV per magnetic atom, in place of +0.045.", "In its projected form, r²SCAN sees the spin density only along the direction that is being tested, so a tilt of the spins away from that direction has no exchange field.", "The finest k-mesh has 640 points, with a smearing of 0.05 eV. The directions are compared by their free energies at that smearing. The PAW data and the cutoff, of 561 eV, are the defaults of the DFT code.", "The remaining notes are on the crystal's structure and ground state.", "Calculated moments can open a gap as narrow as this crystal's in one that is really a metal, as r²SCAN's do in TaSe₂, though a real gap may also be wider."]}, "run_times": {"this_property": ["r²SCAN single point (12 atoms, 80 k-points, spin-polarised): 40 s on 4 vCPUs (Intel Xeon).", "NumPy and SciPy, dipolar sum over the spin density: 8 s on 4 vCPUs (Intel Xeon).", "r²SCAN single point with force-theorem magnetic anisotropy, continued from the converged state, 2 runs (12 atoms, 80 k-points, spin-polarised): 92 s and 6.0 min (640-point k-mesh for the non-self-consistent bands) on 4 vCPUs (Intel Xeon).", "Together these used 33 vCPU-minutes."]}}